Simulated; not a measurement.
{"formula": "LaYS2F2", "space_group": "P4mm", "property": "second-order optical susceptibility", "method": {"name": "r²SCAN perturbation theory to third order, for the electrons at low frequency with the ions held", "program": "The DFT code, with our own scripts for the figures over directions", "known_error": "In our tests on 17 crystals with gaps over 1.5 eV in r²SCAN, a main entry was typically 15% from the one measured with infrared light and at worst 3 times it, in NaNO₂, and small entries were far rougher."}, "notes": ["The response has local fields but no excitons, and keeps r²SCAN's own gap, which is about 1.8 eV on its k-mesh, though a mesh can miss the band edges.", "d is half of χ⁽²⁾, in Voigt's notation with x, y and z along a, b and c. Symmetry, and Kleinman's at low frequency, gives the entries that aren't listed, and all change sign in the inverted crystal.", "A powder's d is Kurtz and Perry's root mean square over orientations, which ignores phase matching. The largest d is a size, without its sign.", "The remaining notes are on the crystal's structure and ground state.", "The gap in r²SCAN is typically 20 to 30% too narrow, by our tests."], "values": {"powder_d_pm_per_V": 2.68, "largest_d_with_pump_and_harmonic_polarised_alike_pm_per_V": 4.34, "light_polarised_for_that_d": "along c", "d_pm_per_V": {"d33": 4.34, "d31": 1.5}, "refractive_indices_for_light_polarised": {"across c": 2.382, "along c": 2.119}, "miller_ratio_pm_per_V": 0.034}, "structure": {"cell": {"a": 3.919, "c": 6.918}, "sites": [["La", "1a", 0, 0, 0], ["Y", "1b", 0.5, 0.5, 0.4581], ["S", "1a", 0, 0, 0.5713], ["S", "1b", 0.5, 0.5, 0.8659], ["F", "2c", 0.5, 0, 0.2359]], "relaxed_in": "r²SCAN", "starting_structure": "a calculated one from the Open Quantum Materials Database"}, "ground_state": {"method": "r²SCAN", "program": "dft", "energy_above_hull_meV_per_atom": 32, "magnetic_order": "none"}, "notes_on_the_results": {"notes": ["Miller's ratio is the powder's d over the cube of the mean linear susceptibility. The run bounds its own numerical error at 0.01 pm/V in an entry of d."]}, "run_times": {"this_property": ["r²SCAN DFPT Raman tensors and χ⁽²⁾ with their ground state (6 atoms, 144 k-points, 405-point k-mesh for the density and further k-points of its own for the field's response): 45 s on 16 vCPUs (Intel Xeon)."]}}